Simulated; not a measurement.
{"formula": "SrCaSmBiO6", "space_group": "P-1", "property": "relaxed structure and formation energy", "method": {"name": "r²SCAN", "program": "our DFT code", "known_error": "On compounds of trivalent lanthanides with 4f in the core in our tests, it missed measured volumes by 1.5% and five formation enthalpies by 0.1 eV per atom on average. Its competing phases and elements may have used any of our builds. Put on one zero, their energies agreed within 0.13 meV per atom in nine of ten, but about one magnetic run in fifty ended in another state."}, "notes": ["A learned potential took the relaxation's first steps, and DFT finished it. No distortion of lower symmetry was looked for, except any that an order of spins or orbitals brings, so the crystal may be unstable against one.", "The values with spin–orbit coupling rest on a further run, with no atom moved. All the others leave it out. In our tests on four compounds of Pb, formation energies lay 0.12 eV per atom below measured enthalpies on average without the coupling, and 0.03 below with it.", "The hull is built from a list of measured and predicted phases of these elements, in the same method. Most of those were relaxed by a learned potential and then loosely by DFT, which in a few left the potential's cell as it was.", "A label such as Sm1 counts that element's sites, in the structure's order.", "The relaxed crystal is itself among the listed phases, one from the Materials Project.", "Sm is calculated as trivalent, with its 4f electrons held in the core, so their moment and levels are left out. Its PAW file is pslibrary's, regenerated with an added f projector that was set by agreement with VASP.", "Holding 4f in the core leaves false steps in formation energy from one lanthanide to the next. In our tests against measurement, and relative to La₂O₃, the sesquioxides in plain r²SCAN are bound too weakly by 0.4 eV for each Pr, 0.25 for Nd and 0.1 for Sm, and too strongly by up to 0.1 for Tb to Er and 0.2 for Tm. Gd's and Lu's, with 4f in the valence, are 0.15 and 0.2 too weak on that scale. The steps are smaller in alloys. The energy above the hull mostly cancels these steps. A frozen 4f shell overstates the lanthanides' contraction. In our r²SCAN tests against measured cells, insulators' volumes were typically 2% too large with Pr or Nd and 1 to 2% too small with Dy to Tm, against 0.5% too large with Y, La or Lu. Sm's empty 4f level may really lie below the conduction band, and narrow the gap.", "The gap in r²SCAN is usually too narrow, unless a real 4f level lies inside it.", "Its values with spin–orbit coupling are our DFT code's without it, plus the changes that VASP finds in r²SCAN, since our DFT code can't add it with our PAW files that hold 4f electrons in the core."], "structure": {"cell": {"a": 5.832, "b": 6.036, "c": 8.395, "alpha": 90.04, "beta": 89.81, "gamma": 89.88}, "sites": [["Sr", "2i", 0.0113, 0.5526, 0.2481], ["Ca", "2i", 0.4856, 0.0489, 0.251], ["Sm", "1a", 0, 0, 0], ["Sm", "1h", 0.5, 0.5, 0.5], ["Bi", "1b", 0, 0, 0.5], ["Bi", "1e", 0.5, 0.5, 0], ["O", "2i", 0.1234, 0.0366, 0.7365], ["O", "2i", 0.1841, 0.2873, 0.4416], ["O", "2i", 0.2051, 0.3138, 0.046], ["O", "2i", 0.292, 0.8136, 0.4359], ["O", "2i", 0.322, 0.7935, 0.0675], ["O", "2i", 0.4004, 0.5645, 0.7629]], "relaxed_in": "r²SCAN", "before_relaxation": {"source": "a calculated one from the Materials Project", "space_group": "P-1", "cell": {"a": 5.909, "b": 6.096, "c": 8.504, "alpha": 89.97, "beta": 89.71, "gamma": 89.93}, "sites": [["Sr", "2i", 0.0115, 0.5518, 0.2501], ["Ca", "2i", 0.4857, 0.0486, 0.2479], ["Sm", "1a", 0, 0, 0], ["Sm", "1h", 0.5, 0.5, 0.5], ["Bi", "1b", 0, 0, 0.5], ["Bi", "1e", 0.5, 0.5, 0], ["O", "2i", 0.1248, 0.0375, 0.7383], ["O", "2i", 0.1846, 0.2915, 0.443], ["O", "2i", 0.2069, 0.3086, 0.052], ["O", "2i", 0.2935, 0.8124, 0.4336], ["O", "2i", 0.3193, 0.7952, 0.0657], ["O", "2i", 0.3972, 0.5622, 0.7612]]}}, "values": {"formation_energy_eV_per_atom": -2.613, "energy_above_hull_meV_per_atom": 14, "band_gap_eV": 2.58, "gap_is_direct": false, "least_direct_gap_eV": 2.85, "density_g_per_cm3": 6.55, "volume_Å3_per_atom": 14.78, "magnetic_order_without_4f_moments": "none", "formation_energy_with_spin_orbit_eV_per_atom": -2.573, "band_gap_with_spin_orbit_eV": 2.59, "least_direct_gap_with_spin_orbit_eV": 2.87, "dimensions_of_bonding": 3, "is_polar": false, "nearest_neighbours_Å": {"Bi–O": 2.09, "Sm–O": 2.28, "Ca–O": 2.34, "Sr–O": 2.49}, "neighbours": {"Sr": "8 O at 2.49 to 3.00 Å [1 more O at 3.50 Å]", "Ca": "8 O (4 at 2.34 to 2.43 and 4 at 2.77 to 3.05 Å) [1 more O at 3.59 Å]", "Sm1 and Sm2": "6 O at 2.28 to 2.34 Å [SmO₆ octahedron, angles 84 to 96°]", "Bi1 and Bi2": "6 O at 2.09 to 2.13 Å [BiO₆ octahedron]", "O1 and O6": "1 Bi at 2.11 to 2.13 Å, 1 Sm at 2.31 to 2.34 Å, 1 Ca at 2.34 to 2.43 Å and 1 Sr at 2.51 to 2.60 Å", "O2 and O3": "1 Bi at 2.09 to 2.10 Å, 1 Sm at 2.28 to 2.30 Å, 2 Sr (1 at 2.49 and 1 at 2.89 to 3.00 Å) and 1 Ca at 2.77 to 2.86 Å", "O4 and O5": "1 Bi at 2.11 to 2.13 Å, 1 Sm at 2.31 to 2.32 Å, 2 Ca (1 at 2.38 to 2.39 and 1 at 3.05 Å) and 1 Sr at 2.77 Å"}, "shortest_distances_of_other_pairs_Å": {"Sr–Sm": 3.41, "Sr–Bi": 3.43, "Ca–Sm": 3.43, "Ca–Bi": 3.45}, "lowest_mixture_of_other_formulas": [{"formula": "Sr2SmBiO6", "space_group": "P2_1/c", "share_of_atoms": 0.5, "formation_energy_eV_per_atom": -2.621, "structure_is_from": "the Materials Project"}, {"formula": "Ca4Bi2O9", "space_group": "P2_1/c", "share_of_atoms": 0.25, "formation_energy_eV_per_atom": -2.258, "structure_is_by_analogy": true}, {"formula": "Sm3BiO7", "space_group": "Cmcm", "share_of_atoms": 0.183, "formation_energy_eV_per_atom": -2.931, "structure_is_by_analogy": true}, {"formula": "CaO", "space_group": "Fm-3m", "share_of_atoms": 0.067, "formation_energy_eV_per_atom": -3.219, "structure_is_from": "the Materials Project"}], "energy_above_that_mixture_meV_per_atom": 14}, "notes_on_the_results": {"notes": ["Through its 8 O, Sr shares faces with 1 Sm and 1 Bi, edges with 2 Sr, 2 Ca, 2 Sm and 2 Bi, and corners with 6 Ca, 1 Sm and 1 Bi. Through its 8 O, Ca shares faces with 1 Sm and 1 Bi, edges with 2 Sr, 2 Ca, 2 Sm and 2 Bi, and corners with 6 Sr, 1 Sm and 1 Bi. Through its 6 O, Sm1 shares faces with 2 Sr, edges with 4 Ca, and corners with 2 Sr and 6 Bi. Through its 6 O, Sm2 shares faces with 2 Ca, edges with 4 Sr, and corners with 2 Ca and 6 Bi. Through its 6 O, Bi1 shares faces with 2 Sr, edges with 4 Ca, and corners with 2 Sr and 6 Sm. Through its 6 O, Bi2 shares faces with 2 Ca, edges with 4 Sr, and corners with 2 Ca and 6 Sm.", "The formation energy is relative to fcc Sr (ferromagnetic in r²SCAN, unlike the real metal; the moments lower that metal by about 8 meV per Sr atom), fcc Ca, rhombohedral Sm, rhombohedral Bi and O₂ molecules.", "Learned potentials relaxed some other structures of this formula and put them higher, and DFT didn't calculate them, so one may still be lower. The nearest are in space groups Pnnn and P42_12, and are estimated to lie about 40 and 90 meV per atom higher.", "No moments survive from a start with parallel spins.", "The band gap is indirect, from the zone-boundary point k = (0, 0.5, −0.5) to Γ. The least direct gap lies at Γ. Here k is in the reciprocal axes of the conventional cell.", "In VASP's r²SCAN, the gap with spin–orbit coupling is 2.57 eV, against 2.57 eV without it."]}, "run_times": {"relaxation_and_ground_state": ["The learned potential PET-OMat, first guess at the structure, which DFT may not use (20 atoms): 11 s on 4 vCPUs (AMD EPYC).", "Our DFT code, r²SCAN single point, 2 runs (20 atoms): 16 s (36 k-points, spin-polarised) and 20 s (140 k-points) on 16 vCPUs (Intel Xeon).", "Our DFT code, r²SCAN relaxation (20 atoms, 36 k-points, 6 steps): 17 s on 16 vCPUs (Intel Xeon).", "Our DFT code, r²SCAN single point with band energies, 2 runs (20 atoms, 36 k-points): 18 s (bands at 29 k-points) and 22 s (bands at 131 k-points) on 16 vCPUs (Intel Xeon)."]}}